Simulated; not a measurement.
{"formula": "Sr2AlZrO6", "space_group": "Fm-3m", "property": "relaxed structure and formation energy", "method": {"name": "r²SCAN", "program": "dft", "known_error": "On oxides and halides in our tests, it missed measured formation enthalpies by 0.07 eV per atom and volumes by 1% on average. Its competing phases and elements may have used any of our builds. Put on one zero, their energies agreed within 0.13 meV per atom in nine of ten, but about one magnetic run in fifty ended in another state."}, "notes": ["A learned potential took the relaxation's first steps, and DFT finished it. No distortion of lower symmetry was looked for, except any that an order of spins or orbitals brings, so the crystal may be unstable against one.", "The hull is built from a list of measured and predicted phases of these elements, in the same method. Most of those were relaxed by a learned potential and then loosely by DFT, which in a few left the potential's cell as it was.", "In our tests the cohesive energies of 22 transition metals missed by 0.4 eV per atom on average, and a compound carries its elements' errors in proportion.", "The states at the Fermi level are averaged over about 0.1 eV.", "The formation energy is relative to fcc Sr (ferromagnetic in r²SCAN, unlike the real metal; the moments lower that metal by about 8 meV per Sr atom), fcc Al, ω-Zr (lower in r²SCAN than its usual form) and O₂ molecules.", "Our list of phases has no other structure of this formula, so none was compared.", "r²SCAN can give a metal moments that are too large, or that the real one lacks, and can choose the wrong order."], "caution": "Some of these results are doubtful; see the notes after them.", "values": {"formation_energy_eV_per_atom": -3.203, "energy_above_hull_meV_per_atom": 71, "cohesive_energy_eV_per_atom": 6.19, "band_gap_eV": 0.0, "states_at_fermi_level_per_eV_per_atom": 0.29, "unenhanced_sommerfeld_coefficient_mJ_per_K2_per_mol_of_atoms": 0.69, "density_g_per_cm3": 5.18, "volume_Å3_per_atom": 12.48, "magnetic_order": "ferromagnetic", "kind_of_order_is_decided_in_this_method": false, "net_moment_μB_per_formula_unit": 0.99, "dimensions_of_bonding": 3, "is_polar": false, "nearest_neighbours_Å": {"Al–O": 1.89, "Zr–O": 2.07, "Sr–O": 2.81}, "neighbours": {"Sr": "12 O at 2.81 Å [SrO₁₂ cuboctahedron]", "Al": "6 O at 1.89 Å [AlO₆ octahedron]", "Zr": "6 O at 2.07 Å [ZrO₆ octahedron]", "O": "1 Al at 1.89 Å, 1 Zr at 2.07 Å (Al–O–Zr 180°) and 4 Sr at 2.81 Å"}, "shortest_distances_of_other_pairs_Å": {"Sr–Al": 3.44, "Sr–Zr": 3.44, "Sr–Sr": 3.97, "Al–Zr": 3.97}, "lowest_mixture_of_other_formulas": [{"formula": "SrZrO3", "space_group": "Pnma", "share_of_atoms": 0.5, "formation_energy_eV_per_atom": -3.592, "structure_is_from": "the Materials Project"}, {"formula": "SrAl2O4", "space_group": "P2_1", "share_of_atoms": 0.35, "formation_energy_eV_per_atom": -3.323, "structure_is_from": "the Materials Project"}, {"formula": "SrO2", "space_group": "C2/c", "share_of_atoms": 0.15, "formation_energy_eV_per_atom": -2.097, "structure_is_from": "OQMD"}], "energy_above_that_mixture_meV_per_atom": 71}, "structure": {"cell": {"a": 7.934}, "sites": [["Sr", "8c", 0.25, 0.25, 0.25], ["Al", "4a", 0, 0, 0], ["Zr", "4b", 0.5, 0.5, 0.5], ["O", "24e", 0.2388, 0, 0]], "relaxed_in": "r²SCAN", "before_relaxation": {"source": "a calculated one from the Alexandria database", "space_group": "Fm-3m", "cell": {"a": 8.019}, "sites": [["Sr", "8c", 0.25, 0.25, 0.25], ["Al", "4a", 0, 0, 0], ["Zr", "4b", 0.5, 0.5, 0.5], ["O", "24e", 0.2384, 0, 0]]}}, "notes_on_the_results": {"notes": ["Through its 12 O, Sr shares faces with 6 Sr, 4 Al and 4 Zr, and corners with 12 Sr. Through its 6 O, Al shares faces with 8 Sr, and corners with 6 Zr. Through its 6 O, Zr shares faces with 8 Sr, and corners with 6 Al.", "The SrO₂ in the mixture lies 9 meV per atom below a measured form, which is in space group I4/mmm (COD 1010114).", "The magnetic order is undecided, since the lowest states are too close to rank with confidence.", "It has no gap, as the valence and conduction bands overlap, by at least 0.61 eV. The crystal's carriers and moments are those of holes in its anions' p bands. A functional without exact exchange spreads such holes too far, and so can a hybrid on the same symmetric structure. A real crystal would probably trap them, on single anions or in bonds between two, and not be a magnetic metal."]}, "run_times": {"relaxation_and_ground_state": ["The learned potential PET-MAD, first guess at the structure, which DFT may not use (10 atoms): 15 s on 4 vCPUs (Intel Xeon).", "r²SCAN single point, 15 runs: from 3 s (10 atoms, 5×5×5 k-mesh, light settings) to 26 s (20 atoms, 108 k-points, spin-polarised, light settings) on 4 vCPUs (AMD EPYC), summing to 2.4 min.", "r²SCAN relaxation (10 atoms, 7×7×7 k-mesh, spin-polarised, 5 steps): 6 s on 16 vCPUs (Intel Xeon).", "r²SCAN single point with band energies, 2 runs (10 atoms, 9×9×9 k-mesh, spin-polarised): 6 s (bands at 72 k-points) and 9 s (bands at 200 k-points) on 16 vCPUs.", "r²SCAN single point with band energies (10 atoms, 9×9×9 k-mesh, bands at 25 k-points, spin-polarised): 8 s on 4 vCPUs (AMD EPYC).", "Together these used 17 vCPU-minutes."]}}